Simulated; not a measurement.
{"formula": "KCdP3O9", "space_group": "P-6c2", "property": "Bader charges", "method": {"name": "r²SCAN, with Bader's analysis of the density", "program": "our DFT code", "known_error": "In our tests on over 100 crystals, our DFT code's and VASP's mean charges of an element differed by 0.01 e in the median, and by about 0.3 e at most, in perchlorates, where our DFT code's match a calculation with all the electrons."}, "notes": ["Sites are numbered by element in the order of the structure's list, and are given only where an element's atoms differ by 0.05 e or more.", "A Bader charge is not an oxidation state: in a salt it's usually smaller, and in an alloy it also counts how the atoms share the space.", "Our own script averages the atoms' charges, and gives any maximum of the density on a bond between two like atoms of a non-metal or metalloid to those atoms.", "The remaining notes are on the crystal's structure and ground state.", "The gap in r²SCAN is typically 20 to 30% too narrow, by our tests."], "values": {"mean_charges_e": {"K": 0.9, "Cd": 1.5, "P": 3.88, "O": -1.56}, "charges_of_unlike_sites_e": {"O1": -1.62, "O2": -1.53}, "mean_basin_volumes_Å3": {"K": 20.5, "Cd": 14.2, "P": 2.9, "O": 17.1}}, "structure": {"cell": {"a": 6.789, "c": 10.194}, "sites": [["K", "2a", 0, 0, 0], ["Cd", "2c", "1/3", "2/3", 0], ["P", "6k", 0.4367, 0.062, 0.25], ["O", "6k", 0.4382, 0.299, 0.25], ["O", "12l", 0.0556, 0.3864, 0.1245]], "relaxed_in": "r²SCAN", "starting_structure": "a calculated one from the Materials Project"}, "ground_state": {"method": "r²SCAN", "program": "our DFT code", "energy_above_hull_meV_per_atom": 0, "magnetic_order": "none"}, "notes_on_the_results": {"notes": ["The basins leave out 3% of the cell, where the density is under 0.001 electrons per bohr³."]}, "run_times": {"this_property": ["Our DFT code, r²SCAN single point with Bader charges (28 atoms, 144 k-points): 1.7 min on 4 vCPUs (Intel Xeon)."]}}